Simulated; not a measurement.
{"property": "adsorption energy beyond DFT", "adsorbate": "AlMe3", "adsorbate_name": "trimethylaluminium", "adsorbate_formula": "C3H9Al", "surface": "bare MgO(100)", "series": ["Adsorption of the methylaluminium chlorides on bare MgO(100), changing the number of Cl", "Adsorption of compounds of Al on bare MgO(100), changing the ligands", "Adsorption of the compounds MMe3 on bare MgO(100), changing the central atom M", "Adsorption of AlMe3 on bare oxides, changing the oxide"], "definition": "The energy of the slab with one adsorbate, less those of the relaxed clean slab and the free adsorbate, so that a negative one means binding. It has no zero-point, thermal or spin–orbit term.", "slab": "The slab was cut from the bulk crystal, with 3 planes, of which the lowest is held. Its back is bare and relaxed. Its cell has 48 Mg and 48 O, and one adsorbate on one side, which is 0.71 per nm².", "structures": "A value beyond DFT is from single points on r²SCAN+rVV10's lattice and structures, and not at its own minimum. The structure with the adsorbate is the lowest found in which it stays whole, from poses that learned potentials proposed. Its Al is bonded to 1 O of the surface; 1 of its C is bonded to 1 Mg of the surface.", "methods": {"RPA": "Exact exchange and the RPA's correlation on PBEsol's orbitals, with PAW, cutoffs of 570 eV for the orbitals and 200 eV for the response, and the DFT code's own corrections for that cutoff and for the mesh. It takes the whole slab, without spin, in a cell 20 Å high, with the Γ point, and the free adsorbate in a box. rSE adds renormalised single excitations.", "the functionals": "Plane-wave PAW DFT, with a dipole correction and Gaussian smearing of 0.01 eV, extrapolated to none. r²SCAN+rVV10 relaxed the slabs at a cutoff of 570 eV with the Γ point. rev-vdW-DF2, RPBE-D3, HSE06-D3 and ωB97M-V are self-consistent single points on those structures, at 510 eV (570 for ωB97M-V). D3 is the dftd3 library's, with zero damping for RPBE and Becke–Johnson damping for HSE06. The free adsorbate is in a box, at Γ, relaxed from a conformer that the learned potential OrbMol chose. The DFT code's cutoffs are the middle of a smooth edge, and its single points have its search for lower electronic states. The slab's runs have no spin, and that with the adsorbate was tested for a magnetic state."}, "known_errors": {"beyond DFT": "This sort of face and adsorbate is unchecked against measurements. Against 25 measured energies of small molecules on bare MgO, TiO₂ and ZnO, RPA+rSE erred by 0.15 eV (24%) on average, nearly all by binding too strongly, which met our marks; RPA erred by 0.09 eV (15%) on average, which met our marks; r²SCAN+rVV10 erred by 0.12 eV (20%) in the same cases. In 76 adsorptions on covalent faces, mostly weak ones (with a median of 0.4 eV), correcting a cluster to CCSD(T) moved RPA+rSE by 0.03 eV (6%) on average, and the RPA alone lay 0.09 eV (17%) from the result. In tests of convergence alone, a finer mesh or a higher response cutoff moved the RPA by 0.01 eV (1%) on average.", "the functionals": "Against 25 measured energies of small molecules on bare MgO, TiO₂ and ZnO, r²SCAN+rVV10 passed our check. It missed them by 0.12 eV on average (20% of their mean), always binding too strongly, and changes between like cases by 0.08 eV (23%). The other methods' errors in the energies were 9% in rev-vdW-DF2, 17% in RPBE-D3, 24% in HSE06-D3 and 19% in ωB97M-V. None of those adsorbates had Al, so this case counts as unchecked. In 76 adsorptions of molecules on silicon and, less often, its oxide and nitride, mostly weak ones, the mean differences from our values corrected to CCSD(T) were 8% (0.05 eV) for r²SCAN+rVV10, 10% for rev-vdW-DF2, 12% for ωB97M-V, 15% for RPBE-D3 and 17% for HSE06-D3. In 70 random cases, two searches that were at least as thorough as this one differed by over 0.05 eV in five (by up to 1.2 eV, or about 50%), and in a sixth only one of them found a minimum with the molecule whole. So a lower structure is missed in a few per cent or more. In 25 cases, 1.3 to 2 times the area moved the energy by 0.02 eV on average (1%), and 0.19 at most. In 27 cases on nine crystalline faces, a slab half as thick again moved it by 0.01 eV on average (1%) and 0.08 at most, but on rutile TiO₂(110) the thickness moved it by up to 0.3 eV (12%)."}, "notes": ["The energies count from a single molecule, but its vapour can be largely dimers or larger clusters, from which it would bind less strongly."], "adsorption_energy_eV": {"RPA+rSE": -1.85, "RPA": -1.64, "r²SCAN+rVV10": -2.03, "rev-vdW-DF2": -1.65, "RPBE-D3": -1.97, "HSE06-D3": -2.31, "ωB97M-V": -2.01}, "agreement": "All the methods agree on the sign.", "parts_of_RPA+rSE_eV": {"without_correlation": -0.64, "RPA_correlation": -1.0, "single_excitations": -0.21}, "structure": {"about": "In Å, from the slab's nearest atom, with z along the outward normal.", "cell_ang": [[11.866, 0.0, 0.0], [0.0, 11.866, 0.0], [0.0, 0.0, 25.0]], "adsorbate": ["Al 0.12 -0.19 1.84", "C -1.62 -0.93 2.48", "H -2.46 -0.23 2.44", "H -1.44 -1.14 3.55", "H -1.98 -1.89 2.09", "C 1.57 -1.48 2.34", "H 1.50 -2.54 2.10", "H 1.42 -1.44 3.43", "H 2.61 -1.17 2.20", "C 0.61 1.60 2.57", "H 1.55 2.05 2.22", "H -0.15 2.38 2.47", "H 0.77 1.46 3.65"], "nearest_atoms_of_the_slab": ["O 0.00 0.00 0.00", "Mg -1.55 -1.53 -0.20", "Mg 1.52 1.54 -0.22", "Mg 1.55 -1.55 -0.19", "O 2.97 0.01 -0.25", "O -2.99 -2.98 -0.24", "O -2.97 0.01 -0.26", "O -0.01 2.97 -0.26", "O -0.01 -2.98 -0.25", "O 2.99 -2.99 -0.26", "O 2.97 2.98 -0.23", "Mg 1.48 -4.46 -0.28", "Mg 4.46 -1.48 -0.28", "Mg -1.53 1.53 -0.27", "Mg -4.46 -1.48 -0.27", "Mg 1.48 4.46 -0.27", "Mg -1.48 -4.46 -0.27", "Mg -1.49 4.46 -0.28", "Mg -4.46 1.48 -0.28", "Mg 4.46 1.48 -0.27"]}, "run_times": ["the RPA on PBEsol's orbitals, in the DFT code, 2 runs (96 to 109 atoms): 53 to 54 s each on one H200.", "the RPA on PBEsol's orbitals, for the free adsorbate, in the DFT code (13 atoms): 27 s on one H100."]}